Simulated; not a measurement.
{"formula": "BaTiF5", "space_group": "C2/c", "property": "magnetic ground state among collinear orders", "method": {"name": "r²SCAN+U (U = 1.4 eV on Ti)", "program": "dft", "known_error": "On oxides and halides with a U in our tests, it told rightly whether a magnet has a net moment or is an antiferromagnet in 158 of 184, missed measured ordered moments by 0.3 μB on average, and gave an order to 10 of 11 that really have none. Its competing phases and elements may have used one too. Put on one zero, their energies agreed within 0.13 meV per atom in nine of ten, but about one magnetic run in fifty ended in another state."}, "notes": ["The moments are spins alone, and a site's is that within a sphere whose radius is about 0.4 of its atom's shortest bond.", "In our tests on five chlorides and bromides, the gap in r²SCAN with a U was up to 1.5 eV too narrow. We have tested no fluoride, whose gap may be several eV too narrow.", "A U can give moments to a compound with one d electron that really has none, as it does the metal SrVO₃, and VO₂, whose ions really pair."], "caution": "Some of these results are doubtful; see the notes after them.", "values": {"magnetic_order": "antiferromagnetic", "kind_of_order_is_decided_in_this_method": true, "net_moment_μB_per_formula_unit": 0.0, "site_moments_μB": {"Ti": [0.7, -0.7]}, "list_of_orders": [{"order": "spins opposed in all of the Ti–Ti pairs at 4.08 Å, half at 6.06 Å and half at 6.08 Å", "energy_meV_per_magnetic_atom": -1.6}, {"order": "spins opposed in all of the Ti–Ti pairs at 4.08 Å, all at 6.06 Å and none at 6.08 Å", "energy_meV_per_magnetic_atom": -1.6}, {"order": "the ground state's order (spins opposed in all of the Ti–Ti pairs at 4.08 Å, none at 6.06 Å and all at 6.08 Å)", "energy_meV_per_magnetic_atom": -1.6}, {"order": "spins opposed in half of the Ti–Ti pairs at 4.08 Å, none at 6.06 Å and half at 6.08 Å", "energy_meV_per_magnetic_atom": -0.8}, {"order": "parallel spins", "energy_meV_per_magnetic_atom": 0}]}, "structure": {"cell": {"a": 9.796, "b": 7.132, "c": 8.162, "beta": 114.16}, "sites": [["Ba", "4e", 0, 0.4523, 0.25], ["Ti", "4a", 0, 0, 0], ["F", "4e", 0, 0.0615, 0.25], ["F", "8f", 0.0108, 0.2799, 0.9718], ["F", "8f", 0.2113, 0.017, 0.6058]], "relaxed_in": "r²SCAN+U (U = 1.4 eV on Ti)", "starting_structure": "a calculated one from the Alexandria database"}, "ground_state": {"method": "r²SCAN+U", "program": "dft", "energy_above_hull_meV_per_atom": 37}, "notes_on_the_results": {"notes": ["By their coarse meshes of k-points, the list's energies can be several meV off.", "The crystal lies 37 meV per atom above another structure of this formula, one from our own calculations in space group P2_12_12_1.", "Spins are opposed in all of the Ti–Ti pairs at 4.08 Å. The spins form alternating (001) layers, 3.7 Å apart. The pairs that F bridges at over 140° are Ti–F–Ti at 4.08 Å (156°), all opposed.", "This is the lowest state found from nine collinear starts. The list's distances and energies, per Ti, are from rougher runs with fewer k-points, on the structure relaxed from parallel spins. With the full k-points, and relaxed only where that promised a gain, this state lies 1.6 meV per Ti below parallel spins. Relaxing this order promised next to no gain, so its structure is the one to which the parallel start relaxed. The list leaves out further states, from −0.8 up.", "The electrons with a U may settle in several states, and this is the lowest that a search found in this cell."]}}